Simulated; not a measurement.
{"material": "amorphous SiO₂/largely crystalline HfO₂ with an oxide layer of 50% Al and 50% Ca", "family": "dipole layers between amorphous silica and largely crystalline hafnia", "design": {"dopant": "Ca", "codopant": "Al", "share": 50}, "added_cations_1e14_per_cm2": {"Al": 3.63, "Ca": 3.63}, "method": "Learned potentials made this structure. NEP89 quenched the two films, and PET-MAD relaxed them, and then, with every mass set to 25 u, melted the middle of the stack at 5000 K, held it at 3200 K for 4.5 ps, cooled it to 1400 K in 9 ps and then to 100 K, and relaxed it. r²SCAN at 500 eV (PAW, Γ point, dipole correction) then relaxed it for up to 12 steps, towards 0.12 eV/Å. Atoms tagged 0 stayed where the potentials put them, and those tagged 2 moved as one body. The undoped stacks' and crystalline oxides' values were calculated beforehand in the DFT code, with the same PAW files. A threshold shift is the vacuum step of a blank, which is the same stack with a layer of HfO₂, less this stack's.", "check_against_measurements": "This method missed its check: for six elements, differences between mean shifts were 0.32 V off, where 0.25 was allowed and predicting no change gives 0.44. That supports a large change's direction, and not its size. The other quantities are unchecked. Measured with Al alone, in other stacks: +40 mV for each 10¹⁴/cm² (Suarez-Segovia et al., IEEE Electron Device Letters), and +0.12 V for 0.56 nm of its oxide (Zheng et al., IEEE Transactions on Electron Devices, 2022). No measured shift was compared for Ca.", "limits": "There is no silicon channel, gate metal or fixed charge, and the layer was put at the interface by hand. The potentials have no explicit long-range electrostatics. PET-MAD's energies favour large dipoles more than r²SCAN's do, so it probably exaggerates differences between layers. The slab's free faces can set its gap. The melt's height is fixed by an assumed volume for each oxide, which the added thickness mostly repeats.", "note": "This is one small glass. Its step scatters from glass to glass by 0.6 to 1.2 V, depending on the layer, so only the mean of many is a prediction. A state's shares are as the DFT code divides it among the atoms, and another division would give other shares.", "zero_of_the_shifts": "The blank only adds HfO₂ to HfO₂, which should shift nothing, yet its vacuum step lies 0.26 ± 0.05 V from that of the stack with no layer, for an unknown cause. So the zero of these shifts is unsure by about that much, and those from the blank were mostly more negative than the measured ones.", "threshold_shift_of_all_cells_V": {"mean": -0.407, "standard_error": 0.08, "cells": 128, "mean_from_the_stack_with_no_layer": -0.143}, "r2SCAN": {"vacuum_step_hafnia_less_silica_eV": -1.113, "slab_gap_eV": 4.052, "highest_filled_state_shares": {"Si": 0.05, "O": 0.94, "Hf": 0.0, "Al": 0.0, "Ca": 0.01}, "lowest_empty_state_shares": {"Si": 0.02, "O": 0.56, "Hf": 0.38, "Al": 0.02, "Ca": 0.02}, "threshold_shift_V": -0.306, "largest_force_left_eV_per_angstrom": 0.477, "dopants": {"Al": {"effective_coordination_number": 3.87, "oxygen_bond_angstrom": 1.761, "share_of_its_oxygens_on_Si": 0.43, "share_of_its_oxygens_on_Hf": 0.57}, "Ca": {"effective_coordination_number": 5.48, "oxygen_bond_angstrom": 2.397, "share_of_its_oxygens_on_Si": 0.62, "share_of_its_oxygens_on_Hf": 0.48}}, "Si_O_Si_bridges": 39, "oxygens_on_one_Si": 18, "O_O_bonds": 0}, "structure_from_the_learned_potentials": {"cell_angstrom": [10.5, 10.5, 29.0], "elements": "Si O O Si Si Si Si O O Si Si O Si O O O O O O Si O O Si O O O O Si O Si O Si O O O O O O Si O O O Si O Si O Si Si O Si O Si Si O O Si O O O O O O O Si O Si O O O O O O O O O Hf Hf Hf O O O Hf O Hf O Hf O Hf Hf Hf O O O Hf O O Hf Hf O O Hf Hf O O O Hf O O Hf O O Hf O O O O O Hf Hf O O Hf O O Hf O O Hf Hf O O O O O O O O O O O Hf O O O Al Al O O Ca O O O O Ca Ca O Ca Al Al O O O", "tags": "000110000011010101110110011001011111011101001111100011011110010010101010121212222212222122112112112121211122111211212122112212222111211211211122111111111111111111", "positions_angstrom": [[0.76, 0.581, 6.171], [4.452, 4.374, 8.337], [8.65, 3.185, 7.06], [2.109, 3.871, 11.855], [9.777, 3.619, 10.712], [4.683, 7.5, 6.87], [5.706, 1.906, 6.264], [0.191, 9.733, 6.878], [2.17, 0.05, 5.519], [8.631, 1.666, 6.471], [6.197, 6.947, 10.812], [4.671, 6.564, 10.427], [9.533, 9.768, 8.02], [4.786, 2.899, 17.724], [4.379, 6.017, 6.258], [8.32, 1.797, 13.399], [1.183, 1.844, 7.096], [3.29, 10.372, 12.146], [8.641, 4.135, 11.86], [3.706, 6.664, 16.071], [5.341, 3.475, 5.999], [5.955, 10.197, 9.329], [2.542, 4.191, 14.818], [3.704, 10.429, 7.774], [3.813, 7.754, 8.226], [7.165, 6.757, 9.531], [9.941, 2.081, 10.893], [9.352, 4.511, 7.664], [2.787, 3.875, 6.36], [8.102, 3.417, 13.278], [4.206, 8.718, 5.88], [4.761, 1.503, 16.859], [10.246, 9.662, 9.433], [4.788, 4.987, 19.785], [5.161, 1.413, 19.979], [4.962, 6.535, 15.029], [7.197, 1.58, 5.721], [6.099, 8.506, 11.196], [3.158, 4.464, 9.346], [4.017, 3.644, 14.992], [8.646, 0.603, 7.714], [3.398, 4.16, 10.913], [1.56, 3.396, 7.308], [2.054, 3.38, 8.853], [3.383, 7.206, 9.674], [0.645, 4.398, 11.355], [2.156, 9.227, 11.848], [3.614, 1.418, 11.695], [2.638, 8.298, 10.612], [7.62, 7.162, 8.019], [9.89, 1.242, 5.478], [4.726, 0.668, 8.804], [6.662, 9.929, 10.743], [4.539, 2.047, 12.797], [8.622, 8.436, 8.016], [9.906, 9.188, 10.937], [6.68, 6.289, 12.193], [4.012, 1.34, 10.104], [6.326, 0.462, 11.895], [9.582, 4.357, 9.26], [0.354, 4.46, 7.029], [0.737, 10.008, 11.582], [4.675, 0.869, 5.544], [4.265, 4.461, 6.713], [8.329, 9.832, 11.153], [3.661, 10.243, 6.148], [2.447, 5.931, 9.326], [8.454, 5.859, 7.435], [1.953, 8.571, 13.298], [5.608, 1.663, 7.881], [2.24, 4.644, 13.256], [6.298, 7.531, 7.132], [9.9, 4.989, 19.516], [6.644, 1.569, 23.52], [10.116, 5.402, 16.451], [5.206, 1.568, 21.994], [3.457, 3.136, 19.371], [10.461, 5.063, 21.99], [6.318, 10.317, 21.707], [9.088, 5.062, 23.458], [3.792, 6.823, 21.515], [10.456, 1.567, 21.991], [7.146, 3.664, 19.21], [5.203, 8.569, 22.0], [3.79, 10.321, 21.512], [7.791, 10.316, 23.092], [9.05, 3.308, 21.507], [8.738, 7.209, 19.315], [7.794, 6.816, 23.092], [7.794, 3.313, 23.09], [0.335, 0.153, 17.626], [8.383, 6.717, 14.694], [3.832, 8.573, 23.472], [6.576, 7.004, 14.048], [5.219, 0.182, 17.785], [9.044, 6.818, 21.507], [6.52, 10.48, 19.37], [3.613, 10.218, 19.453], [1.392, 8.568, 23.519], [1.696, 6.512, 18.06], [2.541, 6.818, 23.096], [6.132, 4.843, 18.035], [6.327, 3.316, 21.699], [2.57, 1.368, 19.477], [7.324, 4.43, 16.512], [8.928, 3.043, 19.309], [1.077, 3.315, 21.699], [6.649, 5.064, 23.52], [7.701, 10.398, 13.271], [7.948, 9.081, 19.329], [2.245, 4.776, 19.701], [2.543, 3.316, 23.093], [2.154, 2.224, 11.923], [9.81, 3.056, 17.367], [1.07, 6.818, 21.706], [0.288, 7.908, 15.278], [1.068, 10.319, 21.706], [3.283, 6.506, 19.337], [2.539, 10.319, 23.096], [9.084, 8.568, 23.462], [8.082, 1.13, 18.849], [9.693, 10.353, 19.25], [3.834, 1.568, 23.468], [3.799, 3.314, 21.511], [0.823, 4.787, 18.046], [6.319, 6.819, 21.708], [1.397, 5.065, 23.519], [10.455, 8.568, 21.992], [5.21, 5.065, 21.995], [9.55, 9.841, 13.576], [2.703, 8.536, 19.2], [5.238, 8.945, 19.9], [9.04, 10.318, 21.505], [7.112, 6.412, 18.673], [10.322, 1.626, 19.948], [6.644, 8.567, 23.522], [9.437, 7.725, 17.559], [6.566, 8.979, 14.101], [1.391, 1.571, 23.521], [2.024, 3.199, 17.738], [1.304, 1.628, 16.588], [1.387, 3.07, 15.113], [3.838, 5.067, 23.464], [9.084, 1.562, 23.465], [8.973, 4.103, 16.109], [9.534, 6.995, 16.001], [3.207, 8.191, 16.096], [3.215, 0.985, 16.554], [0.169, 1.449, 12.956], [9.192, 3.977, 14.349], [10.392, 8.567, 19.903], [2.505, 5.588, 15.658], [1.255, 0.25, 14.906], [3.56, 9.932, 14.739], [9.969, 6.034, 12.889], [6.594, 3.765, 13.65], [1.237, 8.512, 17.357], [0.561, 9.24, 14.268], [5.26, 2.784, 14.192], [4.323, 6.164, 17.54], [5.537, 1.481, 15.422], [9.925, 7.701, 11.45]]}, "structure_after_r2SCAN": {"cell_angstrom": [10.5, 10.5, 29.0], "elements": "Si O O Si Si Si Si O O Si Si O Si O O O O O O Si O O Si O O O O Si O Si O Si O O O O O O Si O O O Si O Si O Si Si O Si O Si Si O O Si O O O O O O O Si O Si O O O O O O O O O Hf Hf Hf O O O Hf O Hf O Hf O Hf Hf Hf O O O Hf O O Hf Hf O O Hf Hf O O O Hf O O Hf O O Hf O O O O O Hf Hf O O Hf O O Hf O O Hf Hf O O O O O O O O O O O Hf O O O Al Al O O Ca O O O O Ca Ca O Ca Al Al O O O", "tags": "000110000011010101110110011001011111011101001111100011011110010010101010121212222212222122112112112121211122111211212122112212222111211211211122111111111111111111", "positions_angstrom": [[0.76, 0.581, 6.171], [4.452, 4.374, 8.337], [8.65, 3.185, 7.06], [2.163, 3.848, 11.844], [9.851, 3.656, 10.708], [4.683, 7.5, 6.87], [5.706, 1.906, 6.264], [0.191, 9.733, 6.878], [2.17, 0.05, 5.519], [8.631, 1.666, 6.471], [6.164, 6.898, 10.76], [4.594, 6.618, 10.448], [9.533, 9.768, 8.02], [5.213, 2.496, 17.435], [4.379, 6.017, 6.258], [8.235, 1.733, 13.188], [1.183, 1.844, 7.096], [3.246, 10.371, 12.08], [8.72, 4.189, 11.824], [3.907, 6.247, 15.971], [5.341, 3.475, 5.999], [5.932, 10.346, 9.56], [2.73, 3.829, 14.743], [3.704, 10.429, 7.774], [3.813, 7.754, 8.226], [7.118, 6.686, 9.478], [10.047, 2.126, 10.904], [9.352, 4.511, 7.664], [2.787, 3.875, 6.36], [8.234, 3.358, 13.18], [4.206, 8.718, 5.88], [5.168, 1.129, 16.531], [10.27, 9.678, 9.429], [5.212, 4.588, 19.552], [5.567, 0.998, 19.716], [5.033, 6.039, 14.827], [7.197, 1.58, 5.721], [6.189, 8.436, 11.162], [3.152, 4.473, 9.333], [4.199, 3.246, 14.886], [8.646, 0.603, 7.714], [3.427, 4.171, 10.888], [1.56, 3.396, 7.308], [2.054, 3.38, 8.853], [3.325, 7.224, 9.649], [0.727, 4.455, 11.354], [2.085, 9.249, 11.757], [3.588, 1.413, 11.605], [2.527, 8.368, 10.474], [7.62, 7.162, 8.019], [9.89, 1.242, 5.478], [4.726, 0.668, 8.804], [6.686, 9.929, 10.936], [4.671, 2.124, 12.497], [8.622, 8.436, 8.016], [9.806, 9.27, 10.928], [6.652, 6.143, 12.074], [3.884, 1.357, 10.006], [6.228, 0.158, 12.288], [9.582, 4.357, 9.26], [0.354, 4.46, 7.029], [0.631, 10.028, 11.682], [4.675, 0.869, 5.544], [4.265, 4.461, 6.713], [8.32, 9.972, 11.102], [3.661, 10.243, 6.148], [2.416, 5.929, 9.304], [8.454, 5.859, 7.435], [1.947, 8.434, 13.124], [5.608, 1.663, 7.881], [2.396, 4.516, 13.286], [6.298, 7.531, 7.132], [10.344, 4.573, 19.294], [7.069, 1.169, 23.276], [10.33, 5.118, 16.366], [5.631, 1.168, 21.75], [3.886, 2.753, 19.108], [10.886, 4.663, 21.746], [6.743, 9.917, 21.463], [9.514, 4.662, 23.214], [4.217, 6.423, 21.271], [10.881, 1.167, 21.747], [7.58, 3.315, 19.053], [5.628, 8.169, 21.756], [4.215, 9.921, 21.268], [8.216, 9.916, 22.848], [9.475, 2.908, 21.263], [9.162, 6.822, 19.078], [8.219, 6.416, 22.848], [8.219, 2.913, 22.846], [0.764, -0.236, 17.494], [8.419, 6.349, 14.662], [4.258, 8.173, 23.228], [6.641, 6.691, 13.96], [5.685, -0.181, 17.416], [9.469, 6.418, 21.264], [6.902, 10.077, 19.063], [3.996, 9.819, 19.233], [1.817, 8.168, 23.275], [1.988, 6.21, 17.997], [2.966, 6.418, 22.853], [6.556, 4.416, 17.835], [6.752, 2.916, 21.455], [2.984, 0.985, 19.162], [7.699, 3.825, 16.352], [9.361, 2.666, 19.084], [1.502, 2.915, 21.455], [7.074, 4.664, 23.276], [7.467, 10.415, 13.783], [8.309, 8.657, 19.216], [2.663, 4.372, 19.451], [2.968, 2.915, 22.849], [2.158, 2.211, 11.916], [10.275, 2.656, 17.144], [1.495, 6.417, 21.462], [0.298, 7.512, 14.837], [1.493, 9.919, 21.462], [3.648, 6.146, 19.171], [2.964, 9.919, 22.852], [9.51, 8.168, 23.218], [8.476, 0.73, 18.597], [10.053, 9.946, 19.056], [4.259, 1.168, 23.224], [4.224, 2.914, 21.267], [1.267, 4.439, 17.783], [6.744, 6.418, 21.464], [1.822, 4.665, 23.275], [10.88, 8.168, 21.748], [5.635, 4.665, 21.751], [9.379, 9.84, 13.868], [3.063, 8.171, 19.008], [5.621, 8.551, 19.627], [9.465, 9.918, 21.261], [7.603, 6.007, 18.278], [10.718, 1.224, 19.717], [7.07, 8.167, 23.278], [9.776, 7.557, 17.334], [6.482, 8.653, 14.19], [1.817, 1.171, 23.277], [2.487, 2.842, 17.489], [1.669, 1.249, 16.45], [1.578, 2.703, 14.962], [4.263, 4.666, 23.22], [9.509, 1.162, 23.221], [9.361, 3.707, 15.944], [9.669, 6.674, 15.854], [3.372, 7.756, 15.899], [3.637, 0.628, 16.174], [0.111, 1.455, 13.018], [9.503, 3.644, 14.179], [10.798, 8.165, 19.664], [2.674, 5.115, 15.767], [1.386, -0.069, 14.828], [3.664, 9.439, 14.471], [10.165, 6.125, 12.858], [6.758, 3.818, 13.617], [1.521, 8.136, 17.16], [0.476, 9.077, 14.128], [5.483, 2.665, 13.923], [4.657, 5.836, 17.387], [6.01, 1.201, 15.054], [9.832, 7.787, 11.475]]}, "run_times": ["melt and quench of 2 cells with the learned potential PET-MAD, 64 runs (162 atoms): 1,917 to 4,628 s each on 4 vCPUs (AMD EPYC, Intel Xeon).", "r²SCAN relaxation, 128 runs (162 atoms): 103 to 1,247 s each on 16 vCPUs (AMD EPYC, Intel Xeon).", "HSE06 single point, 4 runs (162 atoms): 404 to 486 s each on 16 vCPUs (AMD EPYC)."]}